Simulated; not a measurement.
{"formula": "Ag2SiS3", "space_group": "P2_1/c", "property": "core-level shift in X-ray photoemission", "of": {"line": "S 2p", "reference": "2H-TaS₂, in space group 194"}, "method": {"name": "r²SCAN without spin–orbit coupling, with a core electron taken out of one atom in a supercell of 48 atoms, and the valence electrons relaxed (ΔSCF). Our own script subtracts the reference crystal's result", "program": "VASP 6.6.1, with our DFT code and pydefect 0.10.1 for a charged supercell's images", "known_error": "In our tests on 31 lines of mostly covalent crystals with a gap and no oxygen or halogen, it missed the measured shifts by 0.3 eV on average, usually too high, and by about 0.9 in diamond, AlN and ZnS, while in ionic oxides most shifts were about 1 eV too high."}, "notes": ["The hole leaves the supercell charged. The screening part includes a correction of +0.34 eV for its periodic images, with the electrons' permittivity of 5.6 to 5.9 that our DFT code gives in r²SCAN.", "Counted from the valence band's top, as the known error's measurements of such crystals are too, a shift tells as much of that top as of the atom's charge. Counted from the Fermi level, as most spectra are, the line would lie higher by up to that top's real distance from the conduction band. The top is r²SCAN's, whose error differs between kinds of state, so a small shift between two crystals with unlike tops may be the functional's.", "The sites of S are numbered as the structure lists them, and a value without a site is the mean over its atoms.", "A positive shift is a higher binding energy than the reference's. The initial-state part is from the level's depth in the ground state, and the screening part is positive where the hole is screened less well than in the reference. Satellites, vibrations and surfaces are left out.", "The level's depth is from the crystal's own cell, and the screening part from two runs of the supercell with the same settings, with the hole and without. There the hole's atom is a species of its own, and the others may have softer PAW files.", "The reference was calculated at its measured structure.", "The remaining notes are on the crystal's structure and ground state.", "r²SCAN puts Cu's and Ag's filled d levels too high, so such a compound's gap is typically 0.6 to 1.1 eV too narrow, and can close."], "caution": "The crystal's structure or ground state is in some doubt; see the notes after the results.", "values": {"binding_energy_from_the_valence_band_top_eV": 161.55, "binding_energy_shift_eV": 0.74, "initial_state_part_eV": 0.01, "screening_part_eV": 0.72, "binding_energy_from_the_valence_band_top_by_site_eV": {"S1": 161.37, "S2": 161.96, "S3": 161.32}, "binding_energy_shift_by_site_eV": {"S1": 0.56, "S2": 1.15, "S3": 0.51}, "initial_state_part_by_site_eV": {"S1": -0.09, "S2": 0.31, "S3": -0.18}, "screening_part_by_site_eV": {"S1": 0.65, "S2": 0.83, "S3": 0.7}, "counted_from": "the valence band's top", "reference_counted_from": "the Fermi level"}, "structure": {"cell": {"a": 6.642, "b": 6.657, "c": 13.241, "beta": 118.19}, "sites": [["Ag", "4e", 0.0089, 0.1092, 0.3931], ["Ag", "4e", 0.2559, 0.5299, 0.7522], ["Si", "4e", 0.3447, 0.6547, 0.4995], ["S", "4e", 0.0589, 0.7499, 0.3485], ["S", "4e", 0.3478, 0.1705, 0.0199], ["S", "4e", 0.391, 0.7035, 0.1501]], "relaxed_in": "r²SCAN", "starting_structure": "a calculated one from the Materials Project"}, "ground_state": {"method": "r²SCAN", "program": "our DFT code", "energy_above_hull_meV_per_atom": 3, "magnetic_order": "none"}, "notes_on_the_results": {"notes": ["The remaining notes are on the crystal's structure and ground state.", "Learned potentials relaxed some other structures of this formula and put them higher, and DFT didn't calculate them, so one may still be lower."]}, "run_times": {"this_property": ["Our DFT code, r²SCAN DFPT permittivity and Born charges with their ground state (24 atoms, 36 k-points, 256-point k-mesh for the field's response in a reduced basis): 7.1 min on 16 vCPUs (AMD EPYC).", "pydefect, image-charge correction: 2 s on 4 vCPUs (Intel Xeon).", "Its runs, timed or not, include those on its reference."]}}